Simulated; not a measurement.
{"formula": "BaZnGa", "space_group": "C2/m", "property": "plasma frequency and Fermi velocity", "method": {"name": "r²SCAN", "program": "The DFT code and BoltzTraP2 26.3.1", "known_error": "In our tests on 28 metals, its plasma frequencies missed the measured ones by 13% in the median and were mostly too high, most of all in the magnets Fe and FeSn, at 1.7 and 2.6 times the measured."}, "notes": ["BoltzTraP2 interpolated the bands from 947 irreducible k-points. The sums over the Fermi surface are at 300 K, without spin–orbit coupling. The plasma frequency is Drude's, unscreened. All electrons are taken to have one mean free path λ, which isn't calculated. Correlations that make electrons heavier are left out."], "structure": {"cell": {"a": 11.754, "b": 4.428, "c": 7.94, "beta": 127.93}, "sites": [["Ba", "4i", 0.064, 0, 0.3354], ["Zn", "4i", 0.2804, 0, 0.1599], ["Ga", "4i", 0.3563, 0, 0.9156]], "relaxed_in": "r²SCAN", "starting_structure": "a calculated one from the Alexandria database"}, "values": {"plasma_frequency_eV": 3.44, "rms_fermi_velocity_1e5_m_per_s": 4.87, "resistivity_times_mean_free_path_1e-16_ohm_m2": 22.4, "lowest_plasma_frequency_eV": 2.72, "highest_plasma_frequency_eV": 3.78, "resistivity_times_mean_free_path_along_best_axis_1e-16_ohm_m2": 18.1, "resistivity_times_mean_free_path_along_worst_axis_1e-16_ohm_m2": 30.4}, "ground_state": {"method": "r²SCAN", "program": "dft", "energy_above_hull_meV_per_atom": 31, "magnetic_order": "none"}, "notes_on_the_results": {"notes": ["The plasma frequency is 3.78 eV along b, 3.72 at 10° from a and 2.72 at 10° from the normal to the ab plane, with a root mean square of 3.44. On their own k-mesh, these sums have 0.52 states per eV and atom at the Fermi level.", "The resistivity times λ is 18.1 × 10⁻¹⁶ Ω m² along b, 21.9 at 4° from a and 30.4 at 4° from the normal to the ab plane, with a harmonic mean of 22.4."]}, "run_times": {"this_property": ["r²SCAN single point with band energies (6 atoms, 288 k-points, bands at 128 k-points): 26 s on 4 vCPUs (AMD EPYC).", "r²SCAN single point with band energies, 4 runs (6 atoms, 288 k-points): from 8 s (bands at 320 k-points) to 14 s (bands at 947 k-points) on 16 vCPUs (AMD EPYC), summing to 41 s.", "BoltzTraP2, band interpolation and Boltzmann transport, 3 runs (6 atoms, 4 bands): from 5 s (128 irreducible k-points) to 7 s (947 irreducible k-points) on 4 vCPUs (AMD EPYC), summing to 17 s.", "Together these used 14 vCPU-minutes."]}}